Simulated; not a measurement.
{"material": "amorphous Mg₀.₉Hf₀.₁O₁.₁ on monolayer WSe₂", "family": "amorphous insulators on monolayer channels", "design": {"channel": "WSe2", "host": "Mg", "guest": "Hf", "share": 0.1, "nitrogen": 0}, "what": "one periodic stack of amorphous Mg₀.₉Hf₀.₁O₁.₁ and monolayer WSe₂, with two interfaces", "formula": "Hf7Mg64W12H8O82Se24", "method": "A stack is periodic, with one perfect trigonal prismatic sheet of 12 formula units between the two faces of a film of the insulator. The film was melted and quenched alone by the learned potential PET-MAD, with every mass set to 25 u, and four hydrogens on each face, which extra anions balance (two H₂O in an oxide). Restraints kept it within 21 Å, the anions apart, and each hydrogen on an anion near its face. That potential, with D3's dispersion, laid the sheet on the film and set the stack's height. Then r²SCAN+rVV10 relaxed its atoms for up to about eight steps at Γ, and r²SCAN at one other k-point lined up the sheet and the film's middle by the potentials at their atoms. The insulator's edges are medians over 6 cells of the glass alone, which PET-MAD quenched and r²SCAN relaxed. They are from PBE0 with 1/ε∞ of exact exchange, in one snapshot of PET-MAD's zero-point and 300 K vibrations. The sheet is cut from the 2H crystal, as r²SCAN+rVV10 relaxes that. Its edges are the free sheet's in HSE06, each moved as spin–orbit coupling moves r²SCAN's. The code is our DFT code, but for the crystal, the spin–orbit shifts and the glass's ε∞, which are VASP's.", "check_against_measurements": {"summary": "This method failed its check, against 20 barriers for holes by photoemission on MoS₂ and WS₂ of one or more layers. A change of insulator was 1.31 eV off (root mean square), where 0.5 was allowed and predicting no change gives 1.28. The values were 1.0 eV off, and the worst, one each of TiO₂ and ZnO, 2.5 eV. Three changes of channel on silica were 0.95 eV off, against 0.57. Six conduction edges by internal photoemission were from 0.4 eV too low to 1.4 eV too high. These figures are from before hydrogen was tethered to the anions in the melt. The channel's gap, which the barrier for electrons subtracts, is unchecked, as are the density, the permittivity and the bonds.", "properties": {}}, "caveats": ["The barriers rest on the dipoles of the film's faces, which the potential and the assumed amount of hydrogen set, and the standard errors leave that out. The potential feels no long-range field, and nothing keeps a film unpolarised. So a stack's barriers are for the film's middle, between faces whose own can differ by 2 eV. An insulator that is grown on a sheet may meet it quite differently, and its screening of the sheet's gap isn't included.", "A stack has a gap if r²SCAN gives it over 0.3 eV at its one k-point. The others are averaged in, and the mean is unsound if they are the majority.", "By our own rule, a cell is partly crystallised if its cations' strongest Bragg peak is over half a perfect crystal's. Glassy ones have 0.15 to 0.4 of it, and some lie between.", "The hybrid's gaps of these glasses can miss those of real films by about 2 eV either way. Silica's is 9.9 eV against a measured 8.9 (Afanas'ev and Stesmans, 2000).", "The quick quench leaves defects in some films, such as molecules of water, or silicon with under four anions."], "this_stack": {"electron_barrier_ev": 2.6, "hole_barrier_ev": 1.49, "r2scan_gap_at_one_k_point_ev": 1.313}, "mean_of_all_stacks": {"electron_barrier_ev": 2.416, "hole_barrier_ev": 1.674, "percent_with_a_gap": 100.0}, "partly_crystallised": false, "strongest_bragg_peak_of_the_cations": 0.225, "closest_pair_across_without_hydrogen": {"atoms": "Se–Mg", "angstrom": 2.94}, "hydrogens_on_no_anion": 0, "oxygens_with_two_or_more_hydrogens": 0, "quench_ps": 15.0, "structure_from_learned_potential": {"lattice_angstrom": [[11.424, 0.0, 0.0], [-5.712, 9.894, 0.0], [0.0, 0.0, 25.777]], "sites_fractional": [["W", 0.1925, 0.6474, 0.062], ["Se", 0.8585, 0.3133, 0.9977], ["Se", 0.8599, 0.3161, 0.1271], ["W", 0.3606, 0.9818, 0.0618], ["Se", 0.026, 0.6459, 0.9967], ["Se", 0.0255, 0.6484, 0.1256], ["W", 0.1936, 0.149, 0.0612], ["Se", 0.8586, 0.8143, 0.9965], ["Se", 0.8607, 0.8123, 0.1251], ["W", 0.3597, 0.4818, 0.0622], ["Se", 0.0257, 0.1478, 0.9973], ["Se", 0.0273, 0.1478, 0.1259], ["W", 0.5255, 0.8132, 0.0632], ["Se", 0.1924, 0.4806, 0.9975], ["Se", 0.1918, 0.4803, 0.1264], ["W", 0.5262, 0.3148, 0.062], ["Se", 0.194, 0.9818, 0.9967], ["Se", 0.1911, 0.9796, 0.1243], ["W", 0.6923, 0.6472, 0.0615], ["Se", 0.3604, 0.3159, 0.997], ["Se", 0.3597, 0.3151, 0.1263], ["W", 0.8615, 0.9804, 0.0623], ["Se", 0.5255, 0.6486, 0.9976], ["Se", 0.5267, 0.6474, 0.127], ["W", 0.6931, 0.1494, 0.0631], ["Se", 0.3604, 0.8144, 0.9981], ["Se", 0.3582, 0.8145, 0.1268], ["W", 0.8588, 0.4807, 0.0617], ["Se", 0.5275, 0.1484, 0.9977], ["Se", 0.525, 0.1482, 0.127], ["W", 0.0254, 0.8132, 0.0602], ["Se", 0.6924, 0.4806, 0.9971], ["Se", 0.6927, 0.4814, 0.1263], ["W", 0.0253, 0.3143, 0.0621], ["Se", 0.6944, 0.9814, 0.9999], ["Se", 0.6941, 0.9812, 0.127], ["O", 0.8551, 0.7995, 0.7308], ["O", 0.9651, 0.1547, 0.3517], ["Mg", 0.9815, 0.8379, 0.2699], ["O", 0.2116, 0.6039, 0.2486], ["O", 0.2516, 0.288, 0.5545], ["O", 0.0139, 0.0925, 0.7221], ["Mg", 0.3711, 0.85, 0.3966], ["Mg", 0.0691, 0.3915, 0.2497], ["Mg", 0.5731, 0.8188, 0.3317], ["O", 0.7458, 0.2123, 0.4728], ["O", 0.0088, 0.3031, 0.5338], ["O", 0.0777, 0.9956, 0.3194], ["Mg", 0.3985, 0.1423, 0.3802], ["Mg", 0.0981, 0.338, 0.4645], ["O", 0.5026, 0.5163, 0.263], ["O", 0.6982, 0.233, 0.653], ["O", 0.2085, 0.1386, 0.2321], ["O", 0.7008, 0.0722, 0.7971], ["O", 0.3015, 0.9351, 0.3384], ["Mg", 0.0666, 0.4857, 0.5608], ["O", 0.9229, 0.2908, 0.7287], ["O", 0.7566, 0.8164, 0.6259], ["O", 0.2556, 0.8478, 0.5324], ["Mg", 0.0735, 0.1627, 0.2855], ["Hf", 0.7987, 0.6079, 0.7241], ["O", 0.8032, 0.5856, 0.6476], ["O", 0.8879, 0.9798, 0.8291], ["Mg", 0.0967, 0.2905, 0.7189], ["Mg", 0.8956, 0.2941, 0.6491], ["Mg", 0.0419, 0.749, 0.5236], ["Mg", 0.4722, 0.4574, 0.4369], ["O", 0.6829, 0.3834, 0.5326], ["O", 0.3589, 0.5322, 0.8204], ["Mg", 0.8176, 0.9578, 0.3526], ["Mg", 0.8608, 0.937, 0.6842], ["O", 0.2095, 0.3606, 0.2783], ["O", 0.058, 0.8548, 0.8184], ["O", 0.3977, 0.2324, 0.3104], ["O", 0.4004, 0.7228, 0.449], ["Mg", 0.5145, 0.4253, 0.3304], ["O", 0.2904, 0.4109, 0.7279], ["O", 0.5594, 0.2118, 0.7969], ["Mg", 0.7042, 0.3705, 0.3877], ["O", 0.0919, 0.4661, 0.4111], ["O", 0.9362, 0.1841, 0.2419], ["Mg", 0.737, 0.4078, 0.6113], ["Mg", 0.5399, 0.0649, 0.8375], ["O", 0.3743, 0.7209, 0.3349], ["Mg", 0.3597, 0.8162, 0.5849], ["O", 0.2257, 0.0752, 0.4189], ["Mg", 0.6972, 0.6645, 0.2613], ["O", 0.2676, 0.5923, 0.5556], ["Mg", 0.257, 0.7722, 0.2934], ["O", 0.4216, 0.5051, 0.3669], ["O", 0.4853, 0.4064, 0.8369], ["Mg", 0.3389, 0.8782, 0.6811], ["O", 0.8264, 0.5251, 0.4335], ["O", 0.1072, 0.967, 0.5139], ["Mg", 0.3508, 0.3243, 0.2513], ["O", 0.5802, 0.5103, 0.733], ["O", 0.3802, 0.9069, 0.7983], ["Mg", 0.6453, 0.0392, 0.6519], ["Mg", 0.3492, 0.4845, 0.5305], ["O", 0.8648, 0.109, 0.6098], ["Mg", 0.0356, 0.6532, 0.6475], ["Mg", 0.0646, 0.0824, 0.3941], ["Mg", 0.1227, 0.884, 0.3773], ["Mg", 0.2185, 0.172, 0.4868], ["O", 0.7443, 0.6124, 0.8091], ["Mg", 0.9176, 0.9064, 0.4852], ["O", 0.1132, 0.3565, 0.6424], ["Mg", 0.8406, 0.4092, 0.4927], ["Mg", 0.564, 0.6019, 0.8054], ["Mg", 0.3013, 0.3312, 0.7992], ["Mg", 0.2438, 0.6938, 0.4913], ["Mg", 0.8041, 0.1822, 0.2959], ["O", 0.0036, 0.6595, 0.7249], ["O", 0.3751, 0.209, 0.6985], ["O", 0.253, 0.143, 0.7887], ["Mg", 0.1771, 0.0756, 0.7066], ["O", 0.1847, 0.7894, 0.4318], ["Mg", 0.3063, 0.5536, 0.4062], ["Mg", 0.8517, 0.7337, 0.599], ["Mg", 0.5569, 0.2087, 0.4818], ["O", 0.5939, 0.9889, 0.8928], ["O", 0.7129, 0.503, 0.3361], ["Mg", 0.8042, 0.9935, 0.2306], ["Mg", 0.7015, 0.2242, 0.7436], ["O", 0.2322, 0.706, 0.6439], ["O", 0.5153, 0.0328, 0.7095], ["Mg", 0.4748, 0.3313, 0.5539], ["Mg", 0.028, 0.6052, 0.4192], ["O", 0.7201, 0.755, 0.3318], ["Mg", 0.3871, 0.0985, 0.7604], ["O", 0.2241, 0.9275, 0.7216], ["Hf", 0.7969, 0.6791, 0.3843], ["Mg", 0.2994, 0.583, 0.7584], ["O", 0.0907, 0.2564, 0.8072], ["O", 0.5352, 0.3501, 0.6249], ["Mg", 0.2849, 0.9747, 0.4717], ["O", 0.0313, 0.5727, 0.5021], ["Mg", 0.865, 0.8032, 0.8072], ["Mg", 0.6061, 0.7962, 0.4541], ["Hf", 0.1607, 0.7914, 0.7785], ["Mg", 0.8857, 0.5335, 0.3025], ["O", 0.377, 0.1453, 0.5216], ["Mg", 0.7138, 0.9473, 0.8518], ["Mg", 0.7267, 0.9241, 0.577], ["O", 0.1658, 0.8553, 0.2482], ["O", 0.8364, 0.8485, 0.2349], ["Mg", 0.2729, 0.5593, 0.6348], ["O", 0.5147, 0.4894, 0.5144], ["Hf", 0.076, 0.2118, 0.5925], ["Mg", 0.5685, 0.7494, 0.6548], ["O", 0.6549, 0.9225, 0.3957], ["O", 0.7811, 0.4254, 0.7534], ["O", 0.6984, 0.9814, 0.2913], ["Mg", 0.4963, 0.1719, 0.6547], ["O", 0.1508, 0.6038, 0.7831], ["Mg", 0.9721, 0.48, 0.7527], ["O", 0.0245, 0.1384, 0.4638], ["O", 0.5974, 0.7897, 0.8089], ["O", 0.9414, 0.4, 0.2969], ["Mg", 0.3538, 0.543, 0.2993], ["Mg", 0.6395, 0.4064, 0.8021], ["O", 0.1296, 0.078, 0.6258], ["O", 0.758, 0.9325, 0.5038], ["O", 0.4672, 0.0412, 0.4305], ["Mg", 0.6574, 0.0901, 0.4117], ["Mg", 0.0786, 0.0463, 0.8155], ["O", 0.4401, 0.5539, 0.636], ["O", 0.7547, 0.239, 0.363], ["Hf", 0.55, 0.893, 0.7572], ["Hf", 0.4447, 0.4096, 0.6799], ["Mg", 0.8562, 0.1333, 0.4984], ["O", 0.0534, 0.8017, 0.6014], ["O", 0.5286, 0.3156, 0.4188], ["O", 0.9839, 0.6942, 0.3504], ["O", 0.3698, 0.9975, 0.6199], ["O", 0.8606, 0.6319, 0.2464], ["Mg", 0.7042, 0.5608, 0.4973], ["Mg", 0.2605, 0.0451, 0.287], ["Hf", 0.2103, 0.9855, 0.5815], ["O", 0.2859, 0.4098, 0.459], ["O", 0.9252, 0.8782, 0.4077], ["Mg", 0.9635, 0.329, 0.3645], ["O", 0.6575, 0.6491, 0.437], ["O", 0.426, 0.7333, 0.7136], ["O", 0.943, 0.4666, 0.6151], ["O", 0.6974, 0.9441, 0.7044], ["O", 0.5485, 0.8791, 0.606], ["Mg", 0.8872, 0.1123, 0.7728], ["O", 0.8587, 0.725, 0.523], ["H", 0.1664, 0.8444, 0.2112], ["H", 0.1759, 0.1036, 0.1981], ["H", 0.2414, 0.6306, 0.2134], ["H", 0.878, 0.6276, 0.2102], ["H", 0.0804, 0.3142, 0.8316], ["H", 0.4766, 0.3985, 0.8739], ["H", 0.5338, 0.9327, 0.9196], ["H", 0.3474, 0.5709, 0.8515]]}, "structure_after_r2scan": {"lattice_angstrom": [[11.424, 0.0, 0.0], [-5.712, 9.894, 0.0], [0.0, 0.0, 25.777]], "sites_fractional": [["W", 0.2334, 0.6402, 0.056], ["Se", 0.9004, 0.3073, 0.9906], ["Se", 0.9017, 0.3094, 0.1208], ["W", 0.4023, 0.9756, 0.0557], ["Se", 0.0679, 0.6405, 0.9904], ["Se", 0.0666, 0.6417, 0.1201], ["W", 0.2343, 0.1418, 0.0553], ["Se", 0.901, 0.8079, 0.9899], ["Se", 0.9029, 0.8075, 0.1209], ["W", 0.4017, 0.4754, 0.056], ["Se", 0.067, 0.1407, 0.9906], ["Se", 0.0669, 0.1412, 0.1199], ["W", 0.5677, 0.8069, 0.0564], ["Se", 0.2346, 0.4744, 0.991], ["Se", 0.2337, 0.4735, 0.1209], ["W", 0.5676, 0.3082, 0.0562], ["Se", 0.2357, 0.9755, 0.9903], ["Se", 0.2341, 0.9744, 0.1195], ["W", 0.7356, 0.6427, 0.0557], ["Se", 0.4018, 0.309, 0.9911], ["Se", 0.4004, 0.3081, 0.1207], ["W", 0.9022, 0.9729, 0.056], ["Se", 0.5681, 0.6419, 0.991], ["Se", 0.569, 0.6412, 0.1213], ["W", 0.7347, 0.1423, 0.0561], ["Se", 0.4002, 0.8063, 0.9921], ["Se", 0.4005, 0.8078, 0.1209], ["W", 0.901, 0.4745, 0.0553], ["Se", 0.5687, 0.1432, 0.9913], ["Se", 0.5678, 0.1416, 0.1211], ["W", 0.0673, 0.8078, 0.0545], ["Se", 0.7338, 0.4746, 0.9909], ["Se", 0.735, 0.4752, 0.1204], ["W", 0.067, 0.3077, 0.0556], ["Se", 0.7356, 0.9743, 0.9921], ["Se", 0.7354, 0.9747, 0.1206], ["O", 0.8453, 0.8033, 0.7344], ["O", 0.9522, 0.1527, 0.3507], ["Mg", 0.9684, 0.8263, 0.2741], ["O", 0.1832, 0.5987, 0.2451], ["O", 0.236, 0.2837, 0.5571], ["O", 0.0093, 0.0943, 0.7276], ["Mg", 0.3581, 0.8476, 0.3965], ["Mg", 0.059, 0.3901, 0.2512], ["Mg", 0.5626, 0.8169, 0.3304], ["O", 0.7354, 0.2137, 0.4721], ["O", 0.9949, 0.2996, 0.5359], ["O", 0.0683, 0.9977, 0.3183], ["Mg", 0.3869, 0.1392, 0.3804], ["Mg", 0.0854, 0.3342, 0.467], ["O", 0.4927, 0.5128, 0.2635], ["O", 0.6942, 0.2404, 0.6555], ["O", 0.2107, 0.1417, 0.2294], ["O", 0.6905, 0.0816, 0.8031], ["O", 0.2894, 0.9315, 0.338], ["Mg", 0.0517, 0.4837, 0.5609], ["O", 0.9151, 0.2959, 0.7325], ["O", 0.744, 0.8168, 0.6297], ["O", 0.247, 0.8493, 0.5335], ["Mg", 0.0666, 0.1629, 0.2859], ["Hf", 0.7922, 0.6132, 0.7272], ["O", 0.7967, 0.5903, 0.6507], ["O", 0.8789, 0.9868, 0.8313], ["Mg", 0.0889, 0.293, 0.7254], ["Mg", 0.8919, 0.3038, 0.6537], ["Mg", 0.0318, 0.7506, 0.526], ["Mg", 0.4624, 0.4557, 0.4386], ["O", 0.6739, 0.3876, 0.533], ["O", 0.3564, 0.5435, 0.822], ["Mg", 0.8068, 0.9548, 0.3538], ["Mg", 0.8556, 0.9401, 0.6868], ["O", 0.2016, 0.3609, 0.2778], ["O", 0.0533, 0.8612, 0.8208], ["O", 0.3878, 0.2289, 0.3106], ["O", 0.3869, 0.7192, 0.4484], ["Mg", 0.5043, 0.4202, 0.3331], ["O", 0.2846, 0.4153, 0.7301], ["O", 0.551, 0.2189, 0.8012], ["Mg", 0.6952, 0.3685, 0.387], ["O", 0.0793, 0.4611, 0.4127], ["O", 0.9306, 0.1808, 0.2395], ["Mg", 0.7309, 0.4133, 0.6137], ["Mg", 0.5308, 0.0705, 0.8416], ["O", 0.3628, 0.7174, 0.3315], ["Mg", 0.3538, 0.8272, 0.5883], ["O", 0.2144, 0.0737, 0.4191], ["Mg", 0.6871, 0.6568, 0.2615], ["O", 0.2521, 0.5876, 0.5562], ["Mg", 0.2396, 0.7663, 0.2929], ["O", 0.4098, 0.5012, 0.3684], ["O", 0.4793, 0.4145, 0.8411], ["Mg", 0.3346, 0.8874, 0.6836], ["O", 0.821, 0.5262, 0.4311], ["O", 0.0977, 0.9691, 0.5152], ["Mg", 0.3436, 0.3231, 0.253], ["O", 0.5735, 0.5171, 0.7344], ["O", 0.3757, 0.9123, 0.8009], ["Mg", 0.6502, 0.0483, 0.6558], ["Mg", 0.3353, 0.4794, 0.5333], ["O", 0.8523, 0.1071, 0.6132], ["Mg", 0.0314, 0.6593, 0.6505], ["Mg", 0.0543, 0.0826, 0.3944], ["Mg", 0.1129, 0.8842, 0.3774], ["Mg", 0.2085, 0.1744, 0.4877], ["O", 0.737, 0.619, 0.8133], ["Mg", 0.9081, 0.9094, 0.4859], ["O", 0.1013, 0.3541, 0.6459], ["Mg", 0.8279, 0.4107, 0.4924], ["Mg", 0.5598, 0.6129, 0.8079], ["Mg", 0.2972, 0.3405, 0.803], ["Mg", 0.2365, 0.6954, 0.4937], ["Mg", 0.7961, 0.1777, 0.2959], ["O", 0.9977, 0.6653, 0.7279], ["O", 0.3688, 0.2134, 0.6998], ["O", 0.2488, 0.1528, 0.7908], ["Mg", 0.1719, 0.0807, 0.7081], ["O", 0.1727, 0.788, 0.4317], ["Mg", 0.2921, 0.546, 0.4085], ["Mg", 0.8439, 0.7378, 0.6019], ["Mg", 0.5449, 0.2092, 0.4815], ["O", 0.5802, 0.9882, 0.8986], ["O", 0.7033, 0.5017, 0.3356], ["Mg", 0.8017, 0.9873, 0.2314], ["Mg", 0.6942, 0.2321, 0.7482], ["O", 0.2297, 0.7113, 0.6478], ["O", 0.5103, 0.0393, 0.7119], ["Mg", 0.4695, 0.3336, 0.5558], ["Mg", 0.0209, 0.6026, 0.4227], ["O", 0.7131, 0.754, 0.3304], ["Mg", 0.3805, 0.1073, 0.7636], ["O", 0.2186, 0.9338, 0.7242], ["Hf", 0.7878, 0.678, 0.3841], ["Mg", 0.296, 0.5895, 0.7588], ["O", 0.0913, 0.2662, 0.8104], ["O", 0.5299, 0.3554, 0.6267], ["Mg", 0.2731, 0.9747, 0.4726], ["O", 0.0194, 0.5739, 0.503], ["Mg", 0.8609, 0.8104, 0.8111], ["Mg", 0.594, 0.7932, 0.4541], ["Hf", 0.1547, 0.7982, 0.7807], ["Mg", 0.8757, 0.5299, 0.3018], ["O", 0.3682, 0.1485, 0.5216], ["Mg", 0.7084, 0.9578, 0.8555], ["Mg", 0.7154, 0.9236, 0.5793], ["O", 0.1537, 0.8535, 0.2472], ["O", 0.8291, 0.8385, 0.2303], ["Mg", 0.2567, 0.5561, 0.6346], ["O", 0.5032, 0.4907, 0.5161], ["Hf", 0.0619, 0.2107, 0.5958], ["Mg", 0.5525, 0.7421, 0.6553], ["O", 0.6414, 0.9188, 0.3953], ["O", 0.7756, 0.4326, 0.7586], ["O", 0.692, 0.9773, 0.2899], ["Mg", 0.4912, 0.1757, 0.6567], ["O", 0.1484, 0.6116, 0.7854], ["Mg", 0.9667, 0.486, 0.7573], ["O", 0.0093, 0.1352, 0.4639], ["O", 0.5903, 0.7996, 0.8138], ["O", 0.9304, 0.3945, 0.2983], ["Mg", 0.3475, 0.5399, 0.3011], ["Mg", 0.6338, 0.414, 0.8074], ["O", 0.1139, 0.0759, 0.6287], ["O", 0.7443, 0.9312, 0.5052], ["O", 0.4546, 0.0391, 0.4309], ["Mg", 0.6441, 0.0867, 0.4122], ["Mg", 0.0678, 0.0641, 0.8117], ["O", 0.4243, 0.5503, 0.636], ["O", 0.7397, 0.2327, 0.3625], ["Hf", 0.5447, 0.9019, 0.7608], ["Hf", 0.4364, 0.4127, 0.6821], ["Mg", 0.8423, 0.1323, 0.4994], ["O", 0.0463, 0.8052, 0.6032], ["O", 0.5193, 0.3161, 0.4175], ["O", 0.973, 0.7037, 0.344], ["O", 0.3594, 0.002, 0.6213], ["O", 0.8443, 0.6191, 0.2446], ["Mg", 0.6932, 0.5662, 0.5002], ["Mg", 0.2498, 0.042, 0.2861], ["Hf", 0.2001, 0.9907, 0.583], ["O", 0.2729, 0.402, 0.4608], ["O", 0.9148, 0.8772, 0.4079], ["Mg", 0.9476, 0.3234, 0.3666], ["O", 0.6482, 0.6476, 0.4372], ["O", 0.4334, 0.7411, 0.7166], ["O", 0.9388, 0.4733, 0.6176], ["O", 0.7124, 0.9751, 0.7138], ["O", 0.5413, 0.8844, 0.611], ["Mg", 0.8596, 0.1015, 0.7691], ["O", 0.849, 0.7287, 0.5253], ["H", 0.1525, 0.8425, 0.2102], ["H", 0.1614, 0.1043, 0.1979], ["H", 0.2134, 0.6301, 0.2103], ["H", 0.8668, 0.6276, 0.2085], ["H", 0.0665, 0.3145, 0.8343], ["H", 0.4686, 0.4085, 0.8781], ["H", 0.5044, 0.9051, 0.9108], ["H", 0.3423, 0.5887, 0.8507]]}, "definitions": "The barrier for holes is the channel's valence edge less the insulator's, and that for electrons is the insulator's conduction edge less the channel's. By our own rule, the glass's valence edge passes over one filled level for every 20 anions, which in oxides usually puts it 0.2 to 0.7 eV under the highest, and with nitrogen can put it further. Its conduction edge passes over up to as many empty levels that are spread over fewer than ten atoms.", "run_times": ["r²SCAN and HSE06 on the channel in our DFT code, 2 runs (3 to 12 atoms): 24 to 45 s each on 16 vCPUs (AMD EPYC, Intel Xeon).", "melt, quench and vibrations of the glass with PET-MAD, 6 runs (126 atoms): 3,063 to 3,180 s each on 4 vCPUs (AMD EPYC).", "r²SCAN relaxation of the glass in our DFT code, 6 runs (126 atoms): 109 to 370 s each on 16 vCPUs (AMD EPYC, Intel Xeon).", "levels of the glass in our DFT code, once with HSE06 and twice with dielectric-dependent PBE0, 6 runs (126 atoms): 371 to 721 s each on 16 vCPUs (AMD EPYC).", "melt and quench of the film with PET-MAD, 16 runs (161 atoms): 1,849 to 4,138 s each on 4 vCPUs (AMD EPYC, Intel Xeon).", "relaxation of the sheet on the film with PET-MAD and D3, 16 runs (197 atoms): 452 to 980 s each on 4 vCPUs (AMD EPYC).", "r²SCAN+rVV10 relaxation of the stack in our DFT code, 16 runs (197 atoms): 108 to 332 s each on 16 vCPUs (AMD EPYC, Intel Xeon)."]}